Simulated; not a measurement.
{"material": "amorphous SiO₂/largely crystalline HfO₂ with an oxide layer of 75% Ce and 25% Dy", "family": "dipole layers between amorphous silica and largely crystalline hafnia", "design": {"dopant": "Ce", "codopant": "Dy", "share": 25}, "added_cations_1e14_per_cm2": {"Ce": 5.44, "Dy": 1.81}, "method": "Learned potentials made this structure. NEP89 quenched the two films, and PET-MAD relaxed them, and then, with every mass set to 25 u, melted the middle of the stack at 5000 K, held it at 3200 K for 4.5 ps, cooled it to 1400 K in 9 ps and then to 100 K, and relaxed it. r²SCAN in our DFT code at 500 eV (PAW, Γ point, dipole correction) then relaxed it for up to 12 steps, towards 0.12 eV/Å. Atoms tagged 0 stayed where the potentials put them, and those tagged 2 moved as one body. The undoped stacks' and crystalline oxides' values were calculated beforehand in our DFT code, with the same PAW files. A threshold shift is the vacuum step of a blank, which is the same stack with a layer of HfO₂, less this stack's. The learned potential is poor for open 4f shells, so it melted Y in place of Dy, and only the DFT relaxation tells the two apart. There Dy is trivalent, with its 4f electrons held in the core, so their levels are left out of the gap.", "check_against_measurements": "This method missed its check: for six elements, differences between mean shifts were 0.32 V off, where 0.25 was allowed and predicting no change gives 0.44. That supports a large change's direction, and not its size. The other quantities are unchecked. No measured shift was compared for Ce. Measured with Dy alone, in other stacks: about −0.25 V from a 1 nm cap, of which an unknown share reached the interface (Van Elshocht et al., Journal of Vacuum Science and Technology B 27, 209, 2009).", "limits": "There is no silicon channel, gate metal or fixed charge, and the layer was put at the interface by hand. The potentials have no explicit long-range electrostatics. PET-MAD's energies favour large dipoles more than r²SCAN's do, so it probably exaggerates differences between layers. The slab's free faces can set its gap. The melt's height is fixed by an assumed volume for each oxide, which the added thickness mostly repeats.", "note": "This is one small glass. Its step scatters from glass to glass by 0.6 to 1.2 V, depending on the layer, so only the mean of many is a prediction. A state's shares are as our DFT code divides it among the atoms, and another division would give other shares.", "caution": "Some of these results are doubtful; see the notes after them.", "zero_of_the_shifts": "The blank only adds HfO₂ to HfO₂, which should shift nothing, yet its vacuum step lies 0.26 ± 0.05 V from that of the stack with no layer, for an unknown cause. So the zero of these shifts is unsure by about that much, and those from the blank were mostly more negative than the measured ones.", "threshold_shift_of_all_cells_V": {"mean": -0.391, "standard_error": 0.057, "cells": 126, "mean_from_the_stack_with_no_layer": -0.13}, "r2SCAN": {"vacuum_step_hafnia_less_silica_eV": -1.723, "slab_gap_eV": 1.529, "highest_filled_state_shares": {"Si": 0.02, "O": 0.93, "Hf": 0.01, "Ce": 0.03, "Dy": 0.01}, "lowest_empty_state_shares": {"Si": 0.0, "O": 0.04, "Hf": 0.0, "Ce": 0.96, "Dy": 0.0}, "threshold_shift_V": 0.215, "largest_force_left_eV_per_angstrom": 0.087, "dopants": {"Ce": {"effective_coordination_number": 4.8, "oxygen_bond_angstrom": 2.223, "share_of_its_oxygens_on_Si": 0.62, "share_of_its_oxygens_on_Hf": 0.29}, "Dy": {"effective_coordination_number": 5.46, "oxygen_bond_angstrom": 2.258, "share_of_its_oxygens_on_Si": 0.64, "share_of_its_oxygens_on_Hf": 0.45}}, "Si_O_Si_bridges": 38, "oxygens_on_one_Si": 20, "O_O_bonds": 0}, "structure_from_the_learned_potentials": {"cell_angstrom": [10.5, 10.5, 30.0], "elements": "Si O O O O O O Si O Si O O Si O Si Si O O O O O O O Si O Si Si Si O Si O O Si O Si O O O Si Si O O O O O O Si Si O O O O O O Si Si O O O O O Si Si O O O O Si O Si O Si O Hf Hf O Hf Hf Hf O O Hf Hf O O Hf Hf O Hf O O O O O O O Hf O Hf Hf O O O Hf O O O O O O Hf O O Hf O O O Hf O O O Hf O O O Hf O Hf O O O O O O O Hf Hf O Hf Hf O O O O O O O O Ce O Ce Ce Ce O O Dy O Ce O O O O Dy O O Ce O", "tags": "00010101010100010110011010101001110000010110100111100011001011001011111012222121222122121121212221111221221122111111122222211221112121211221211111111111111111111111111", "positions_angstrom": [[4.192, 7.309, 6.491], [10.113, 2.678, 7.167], [5.676, 0.878, 5.369], [4.192, 4.791, 12.398], [7.445, 2.252, 6.875], [5.162, 6.942, 14.739], [2.158, 2.069, 6.646], [3.712, 8.803, 11.31], [2.629, 6.923, 6.264], [1.771, 6.583, 16.462], [1.363, 6.406, 8.592], [3.576, 8.132, 12.771], [7.486, 5.762, 8.826], [6.693, 7.176, 8.712], [5.198, 10.013, 6.188], [7.955, 0.369, 9.875], [8.448, 8.192, 6.625], [7.634, 5.277, 10.373], [10.16, 1.818, 16.969], [10.499, 6.681, 6.224], [5.989, 3.708, 5.501], [3.67, 3.3, 10.338], [1.132, 5.966, 13.247], [3.377, 1.341, 7.441], [8.803, 0.185, 11.247], [1.363, 6.176, 6.964], [8.065, 10.208, 12.676], [5.959, 2.256, 6.251], [4.025, 10.406, 11.425], [1.162, 3.162, 7.327], [6.44, 9.789, 7.209], [0.303, 5.965, 16.06], [1.684, 6.922, 10.082], [9.746, 10.297, 15.586], [8.837, 1.728, 7.472], [5.156, 6.067, 6.132], [8.263, 9.516, 9.028], [6.666, 4.734, 7.871], [5.213, 7.354, 9.329], [8.937, 0.852, 16.519], [4.788, 8.552, 5.585], [5.454, 1.83, 12.502], [4.85, 5.808, 9.899], [4.737, 2.256, 7.351], [6.39, 0.714, 10.177], [1.644, 3.34, 8.883], [6.424, 5.077, 6.277], [5.534, 0.508, 11.581], [6.479, 9.931, 12.372], [4.508, 9.406, 17.173], [0.307, 6.978, 10.904], [8.926, 6.031, 8.142], [8.643, 1.626, 9.079], [3.774, 10.405, 6.857], [3.874, 4.85, 10.807], [7.809, 5.191, 12.01], [4.245, 7.67, 8.089], [7.83, 5.786, 5.777], [5.094, 8.358, 10.538], [1.404, 4.589, 6.641], [9.05, 6.091, 12.524], [0.059, 5.838, 12.043], [8.938, 6.659, 6.632], [8.978, 0.225, 6.86], [8.24, 1.144, 13.436], [2.813, 1.052, 8.939], [2.498, 5.721, 10.804], [2.398, 2.334, 9.914], [1.424, 1.826, 11.076], [6.37, 5.894, 14.479], [6.596, 5.848, 12.859], [8.029, 9.513, 7.417], [0.82, 9.742, 21.067], [9.552, 1.695, 24.204], [4.305, 9.528, 23.103], [0.806, 8.089, 24.628], [6.053, 1.693, 24.205], [7.452, 3.421, 19.001], [9.552, 6.944, 24.203], [4.383, 9.695, 20.951], [2.554, 8.412, 22.811], [7.802, 9.531, 23.106], [2.554, 6.941, 24.2], [4.308, 4.628, 21.076], [0.8, 5.648, 24.57], [0.804, 4.278, 23.102], [9.769, 5.818, 20.499], [7.798, 5.651, 24.576], [2.569, 0.526, 20.563], [2.77, 0.069, 14.71], [7.804, 2.843, 24.63], [2.53, 9.602, 19.116], [6.054, 3.164, 22.815], [2.409, 7.594, 15.336], [7.805, 8.092, 24.631], [4.303, 8.089, 24.629], [7.802, 4.281, 23.104], [5.765, 4.702, 18.772], [7.943, 8.883, 19.031], [5.919, 0.888, 20.509], [7.873, 9.902, 20.893], [2.554, 3.161, 22.809], [4.301, 2.84, 24.629], [4.45, 8.724, 19.094], [7.799, 0.402, 24.579], [9.542, 0.442, 22.619], [0.53, 2.334, 13.876], [1.096, 6.945, 20.565], [0.806, 2.84, 24.628], [2.549, 0.437, 22.618], [2.57, 5.511, 20.466], [3.946, 6.888, 19.826], [6.35, 7.609, 19.506], [5.959, 0.489, 16.982], [4.956, 1.99, 16.019], [2.334, 2.435, 17.059], [7.741, 6.367, 15.242], [0.804, 9.528, 23.102], [9.552, 8.416, 22.815], [6.049, 0.44, 22.619], [0.8, 0.398, 24.572], [4.303, 4.278, 23.102], [2.55, 5.687, 22.617], [6.062, 10.061, 18.976], [8.49, 7.663, 17.414], [6.054, 6.941, 24.204], [6.048, 5.69, 22.617], [5.803, 5.848, 20.362], [7.56, 1.984, 20.739], [0.78, 4.431, 20.952], [4.304, 0.398, 24.574], [8.022, 4.164, 17.265], [6.054, 8.414, 22.815], [4.121, 1.73, 20.373], [9.541, 5.691, 22.618], [9.002, 5.814, 16.854], [9.464, 0.876, 20.513], [9.553, 3.165, 22.815], [2.554, 1.692, 24.202], [0.735, 8.527, 19.371], [4.303, 5.647, 24.573], [9.795, 10.014, 19.036], [7.766, 4.914, 20.626], [0.976, 1.657, 20.156], [6.267, 9.874, 15.281], [7.955, 10.305, 17.402], [2.876, 5.329, 16.251], [2.62, 4.34, 18.848], [4.152, 3.658, 17.226], [9.298, 7.647, 19.922], [10.075, 2.39, 12.075], [3.136, 6.033, 13.765], [6.597, 2.494, 14.154], [5.845, 4.431, 14.997], [9.988, 5.2, 18.632], [4.218, 8.979, 14.944], [7.992, 3.649, 12.52], [1.306, 1.102, 15.415], [0.069, 4.316, 11.46], [7.645, 1.704, 15.999], [8.684, 8.94, 13.351], [6.09, 2.033, 18.504], [8.119, 8.698, 15.365], [1.559, 7.383, 17.861], [9.308, 2.529, 19.262], [0.739, 3.183, 18.53], [2.499, 8.324, 10.31]]}, "structure_after_r2SCAN": {"cell_angstrom": [10.5, 10.5, 30.0], "elements": "Si O O O O O O Si O Si O O Si O Si Si O O O O O O O Si O Si Si Si O Si O O Si O Si O O O Si Si O O O O O O Si Si O O O O O O Si Si O O O O O Si Si O O O O Si O Si O Si O Hf Hf O Hf Hf Hf O O Hf Hf O O Hf Hf O Hf O O O O O O O Hf O Hf Hf O O O Hf O O O O O O Hf O O Hf O O O Hf O O O Hf O O O Hf O Hf O O O O O O O Hf Hf O Hf Hf O O O O O O O O Ce O Ce Ce Ce O O Dy O Ce O O O O Dy O O Ce O", "tags": "00010101010100010110011010101001110000010110100111100011001011001011111012222121222122121121212221111221221122111111122222211221112121211221211111111111111111111111111", "positions_angstrom": [[4.192, 7.309, 6.491], [10.113, 2.678, 7.167], [5.676, 0.878, 5.369], [4.207, 4.874, 12.419], [7.445, 2.252, 6.875], [5.231, 7.144, 14.733], [2.158, 2.069, 6.646], [3.726, 8.895, 11.258], [2.629, 6.923, 6.264], [1.9, 6.845, 16.452], [1.363, 6.406, 8.592], [3.604, 8.276, 12.745], [7.486, 5.762, 8.826], [6.693, 7.176, 8.712], [5.198, 10.013, 6.188], [7.958, 0.373, 9.865], [8.448, 8.192, 6.625], [7.636, 5.312, 10.388], [10.31, 2.083, 16.9], [10.499, 6.681, 6.224], [5.989, 3.708, 5.501], [3.639, 3.327, 10.377], [1.153, 6.049, 13.251], [3.377, 1.341, 7.441], [8.785, 0.214, 11.247], [1.363, 6.176, 6.964], [8.043, 10.301, 12.682], [5.959, 2.256, 6.251], [4.036, 10.497, 11.358], [1.162, 3.162, 7.327], [6.44, 9.789, 7.209], [0.443, 6.186, 16.073], [1.697, 6.97, 10.063], [9.885, 10.537, 15.534], [8.837, 1.728, 7.472], [5.156, 6.067, 6.132], [8.263, 9.516, 9.028], [6.666, 4.734, 7.871], [5.213, 7.354, 9.329], [9.088, 1.113, 16.456], [4.788, 8.552, 5.585], [5.472, 1.926, 12.483], [4.855, 5.818, 9.908], [4.737, 2.256, 7.351], [6.401, 0.75, 10.17], [1.644, 3.34, 8.883], [6.424, 5.077, 6.277], [5.536, 0.602, 11.567], [6.447, 10.023, 12.406], [4.647, 9.651, 17.159], [0.328, 7.046, 10.898], [8.926, 6.031, 8.142], [8.643, 1.626, 9.079], [3.774, 10.405, 6.857], [3.873, 4.88, 10.828], [7.82, 5.297, 12.02], [4.245, 7.67, 8.089], [7.83, 5.786, 5.777], [5.1, 8.392, 10.518], [1.404, 4.589, 6.641], [9.071, 6.184, 12.519], [0.082, 5.914, 12.044], [8.938, 6.659, 6.632], [8.978, 0.225, 6.86], [8.23, 1.256, 13.4], [2.813, 1.052, 8.939], [2.518, 5.792, 10.826], [2.395, 2.337, 9.913], [1.392, 1.832, 11.056], [6.435, 6.09, 14.513], [6.622, 5.962, 12.89], [8.029, 9.513, 7.417], [0.977, 10.106, 21.049], [9.745, 2.044, 24.198], [4.497, 9.877, 23.097], [0.998, 8.438, 24.621], [6.246, 2.042, 24.198], [7.644, 3.691, 19.018], [9.745, 7.293, 24.197], [4.573, 10.004, 20.944], [2.747, 8.761, 22.804], [7.995, 9.88, 23.1], [2.746, 7.29, 24.194], [4.49, 4.943, 21.07], [0.993, 5.998, 24.563], [0.996, 4.627, 23.095], [9.955, 6.134, 20.498], [7.991, 6.0, 24.57], [2.775, 0.85, 20.554], [2.964, 0.331, 14.643], [7.997, 3.192, 24.624], [2.717, 9.899, 19.127], [6.246, 3.513, 22.808], [2.505, 7.837, 15.296], [7.997, 8.442, 24.624], [4.495, 8.439, 24.623], [7.995, 4.63, 23.098], [5.96, 4.968, 18.779], [8.125, 9.157, 19.029], [6.132, 1.173, 20.487], [8.061, 10.22, 20.87], [2.746, 3.51, 22.803], [4.494, 3.189, 24.622], [4.626, 9.005, 19.098], [7.991, 0.751, 24.572], [9.734, 0.791, 22.613], [0.552, 2.445, 13.872], [1.293, 7.259, 20.553], [0.998, 3.189, 24.622], [2.742, 0.786, 22.612], [2.758, 5.804, 20.453], [4.132, 7.161, 19.776], [6.534, 7.902, 19.528], [6.117, 0.73, 16.983], [5.084, 2.214, 16.034], [2.484, 2.745, 17.009], [7.809, 6.592, 15.26], [0.997, 9.877, 23.096], [9.745, 8.765, 22.809], [6.241, 0.79, 22.612], [0.993, 0.748, 24.565], [4.496, 4.628, 23.095], [2.743, 6.036, 22.611], [6.238, 10.328, 18.95], [8.63, 7.891, 17.437], [6.246, 7.29, 24.197], [6.24, 6.039, 22.611], [5.995, 6.136, 20.355], [7.756, 2.296, 20.738], [0.967, 4.753, 20.941], [4.496, 0.748, 24.568], [8.218, 4.386, 17.265], [6.247, 8.763, 22.809], [4.333, 2.027, 20.339], [9.734, 6.04, 22.612], [9.13, 6.053, 16.839], [9.696, 1.149, 20.49], [9.746, 3.514, 22.809], [2.746, 2.041, 24.195], [0.926, 8.834, 19.371], [4.496, 5.997, 24.567], [9.988, 10.302, 18.992], [7.957, 5.213, 20.638], [1.205, 1.99, 20.088], [6.4, 10.09, 15.294], [8.13, 10.563, 17.366], [3.013, 5.601, 16.276], [2.801, 4.623, 18.829], [4.32, 3.948, 17.199], [9.49, 7.967, 19.941], [10.074, 2.453, 12.069], [3.181, 6.246, 13.703], [6.63, 2.676, 14.118], [5.926, 4.641, 15.091], [10.13, 5.488, 18.635], [4.354, 9.189, 14.931], [7.994, 3.762, 12.559], [1.474, 1.315, 15.394], [0.072, 4.392, 11.466], [7.779, 1.944, 15.941], [8.692, 9.053, 13.369], [6.312, 2.29, 18.484], [8.243, 8.932, 15.415], [1.697, 7.678, 17.831], [9.5, 2.758, 19.217], [0.89, 3.494, 18.471], [2.506, 8.379, 10.288]]}, "notes_on_the_results": {"known_limit": "Where our DFT code holds a lanthanide's 4f shell in the core, it uses pslibrary's PAW files with an added f projector. That projector was set by agreement with VASP, so a repeat in VASP isn't wholly independent. "}, "run_times": ["melt and quench of 2 cells with the learned potential PET-MAD, 64 runs (167 atoms): 2,269 to 6,037 s each on 4 vCPUs (AMD EPYC, Intel Xeon).", "r²SCAN relaxation in our DFT code, 127 runs (167 atoms): 453 to 4,989 s each on 16 vCPUs (AMD EPYC, Intel Xeon).", "HSE06 single point in our DFT code, 4 runs (167 atoms): 740 to 1,771 s each on 16 vCPUs (Intel Xeon).", "r²SCAN relaxation in our DFT code, with no result as it passed its time limit: 21,604 s on 16 vCPUs (Intel Xeon)."]}